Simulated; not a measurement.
{"material": "amorphous SiO₂/largely crystalline HfO₂ with an oxide layer of 50% Ba and 50% Ga", "family": "dipole layers between amorphous silica and largely crystalline hafnia", "design": {"dopant": "Ga", "codopant": "Ba", "share": 50}, "added_cations_1e14_per_cm2": {"Ba": 3.63, "Ga": 3.63}, "method": "Learned potentials made this structure. NEP89 quenched the two films, and PET-MAD relaxed them, and then, with every mass set to 25 u, melted the middle of the stack at 5000 K, held it at 3200 K for 4.5 ps, cooled it to 1400 K in 9 ps and then to 100 K, and relaxed it. r²SCAN at 500 eV (PAW, Γ point, dipole correction) then relaxed it for up to 12 steps, towards 0.12 eV/Å. Atoms tagged 0 stayed where the potentials put them, and those tagged 2 moved as one body. The undoped stacks' and crystalline oxides' values were calculated beforehand in the DFT code, with the same PAW files. A threshold shift is the vacuum step of a blank, which is the same stack with a layer of HfO₂, less this stack's.", "check_against_measurements": "This method missed its check: for six elements, differences between mean shifts were 0.32 V off, where 0.25 was allowed and predicting no change gives 0.44. That supports a large change's direction, and not its size. The other quantities are unchecked. No measured shift was compared for Ba. No measured shift was compared for Ga.", "limits": "There is no silicon channel, gate metal or fixed charge, and the layer was put at the interface by hand. The potentials have no explicit long-range electrostatics. PET-MAD's energies favour large dipoles more than r²SCAN's do, so it probably exaggerates differences between layers. The slab's free faces can set its gap. The melt's height is fixed by an assumed volume for each oxide, which the added thickness mostly repeats.", "note": "This is one small glass. Its step scatters from glass to glass by 0.6 to 1.2 V, depending on the layer, so only the mean of many is a prediction. A state's shares are as the DFT code divides it among the atoms, and another division would give other shares.", "zero_of_the_shifts": "The blank only adds HfO₂ to HfO₂, which should shift nothing, yet its vacuum step lies 0.26 ± 0.05 V from that of the stack with no layer, for an unknown cause. So the zero of these shifts is unsure by about that much, and those from the blank were mostly more negative than the measured ones.", "threshold_shift_of_all_cells_V": {"mean": -0.695, "standard_error": 0.082, "cells": 128, "mean_from_the_stack_with_no_layer": -0.43}, "r2SCAN": {"vacuum_step_hafnia_less_silica_eV": -0.739, "slab_gap_eV": 4.074, "highest_filled_state_shares": {"O": 0.94, "Si": 0.0, "Hf": 0.06, "Ba": 0.0, "Ga": 0.0}, "lowest_empty_state_shares": {"O": 0.59, "Si": 0.13, "Hf": 0.17, "Ba": 0.04, "Ga": 0.06}, "threshold_shift_V": -0.268, "largest_force_left_eV_per_angstrom": 0.072, "dopants": {"Ba": {"effective_coordination_number": 6.36, "oxygen_bond_angstrom": 2.809, "share_of_its_oxygens_on_Si": 0.62, "share_of_its_oxygens_on_Hf": 0.38}, "Ga": {"effective_coordination_number": 3.93, "oxygen_bond_angstrom": 1.858, "share_of_its_oxygens_on_Si": 0.47, "share_of_its_oxygens_on_Hf": 0.47}}, "Si_O_Si_bridges": 42, "oxygens_on_one_Si": 12, "O_O_bonds": 0}, "structure_from_the_learned_potentials": {"cell_angstrom": [10.5, 10.5, 29.0], "elements": "O Si O Si O O O O O O Si O Si O O O O Si O Si O O O Si O O Si O O O O Si Si Si O O Si O Si O O O O O O O Si Si Si O Si O Si Si O Si O O O O Si O Si Si O O O O O O Si O O Hf O O Hf Hf Hf Hf O Hf O O Hf O Hf Hf Hf Hf O Hf O O O Hf O O Hf Hf O O O O O O O O O O O Hf Hf O O O O O Hf O Hf Hf O Hf Hf O O O Hf O O O O O O O Hf O O O O O O O O Ba Ba O Ga O O O Ba Ba Ga O O O O Ga O Ga", "tags": "011100111010010010100100011001100000111000110001110100000111101111111011211212222112122221111221122112222122121211212221211211122221121111121211111111111111111111", "positions_angstrom": [[3.092, 1.121, 7.513], [0.096, 8.777, 11.5], [5.475, 5.644, 9.576], [5.972, 10.244, 10.26], [2.183, 6.984, 5.722], [3.866, 6.94, 7.762], [1.55, 2.463, 9.213], [10.112, 8.279, 9.977], [3.211, 0.633, 12.168], [9.058, 6.115, 8.431], [2.9, 10.084, 10.969], [5.565, 9.463, 7.354], [1.804, 0.98, 8.478], [0.498, 6.057, 10.535], [3.583, 2.873, 5.699], [0.832, 9.074, 6.36], [8.855, 1.163, 9.835], [8.568, 6.41, 6.92], [2.023, 10.442, 9.646], [7.041, 9.083, 7.916], [3.903, 4.361, 7.996], [1.402, 0.376, 14.141], [1.005, 6.893, 8.033], [4.42, 4.039, 6.482], [9.868, 6.897, 6.031], [5.75, 6.918, 11.87], [6.095, 6.327, 15.599], [9.535, 0.22, 5.352], [8.294, 2.97, 7.981], [0.47, 1.722, 11.451], [4.384, 9.755, 10.349], [8.001, 0.454, 5.885], [0.483, 0.132, 6.087], [3.167, 1.306, 5.908], [6.786, 10.088, 5.147], [8.024, 4.979, 6.298], [1.902, 5.6, 11.218], [7.724, 5.174, 11.394], [8.399, 3.729, 11.046], [7.524, 7.674, 7.162], [7.779, 2.079, 5.706], [0.487, 0.898, 7.534], [6.863, 9.032, 9.526], [9.847, 3.765, 10.314], [7.997, 10.326, 7.414], [5.934, 3.531, 6.688], [3.774, 6.914, 6.118], [7.605, 1.969, 9.152], [0.808, 3.009, 10.522], [1.771, 9.011, 11.577], [7.532, 3.424, 6.63], [6.53, 0.08, 11.713], [3.947, 5.738, 8.869], [5.308, 9.598, 5.758], [4.627, 8.132, 5.406], [0.841, 7.464, 6.509], [4.285, 0.281, 5.34], [6.276, 1.014, 9.187], [5.655, 7.473, 16.621], [10.221, 7.873, 12.745], [9.45, 1.157, 11.338], [4.343, 5.45, 5.654], [10.373, 6.823, 9.235], [6.082, 5.513, 11.089], [7.16, 3.13, 10.205], [4.888, 8.528, 19.888], [1.719, 3.998, 11.423], [2.943, 5.937, 10.052], [9.611, 10.127, 11.809], [1.712, 0.873, 5.275], [2.903, 0.777, 13.817], [8.043, 2.474, 15.222], [3.683, 3.076, 21.846], [6.247, 8.124, 18.383], [0.107, 7.694, 16.55], [8.884, 8.322, 23.801], [1.096, 7.999, 18.371], [10.181, 3.071, 23.429], [2.269, 8.324, 22.328], [4.933, 3.072, 23.431], [6.404, 10.072, 22.039], [7.921, 0.97, 16.628], [1.93, 9.876, 18.152], [8.933, 6.571, 21.843], [8.67, 10.064, 19.754], [8.884, 1.324, 23.801], [10.18, 6.571, 23.429], [10.182, 10.071, 23.43], [7.518, 1.322, 22.325], [1.696, 4.759, 18.119], [2.641, 6.648, 18.068], [3.829, 2.748, 19.82], [5.263, 1.826, 16.268], [8.933, 10.07, 21.844], [3.635, 8.324, 23.804], [3.628, 3.022, 16.162], [7.938, 2.718, 17.885], [3.634, 4.828, 23.805], [2.268, 4.825, 22.329], [3.817, 6.674, 19.765], [4.919, 1.198, 19.606], [0.825, 4.822, 23.851], [3.634, 1.325, 23.804], [8.884, 4.823, 23.802], [1.156, 6.574, 22.04], [6.184, 4.75, 16.075], [8.934, 3.072, 21.843], [6.077, 8.321, 23.849], [2.041, 4.434, 16.186], [6.406, 3.071, 22.04], [0.228, 6.074, 18.901], [4.932, 10.071, 23.43], [0.922, 1.159, 18.061], [7.618, 8.254, 20.213], [6.076, 1.321, 23.852], [4.854, 6.379, 14.529], [1.155, 3.072, 22.042], [1.155, 10.074, 22.041], [7.519, 4.822, 22.326], [7.738, 1.378, 20.271], [2.268, 1.323, 22.329], [8.958, 6.626, 19.687], [0.39, 3.211, 18.59], [7.518, 8.322, 22.326], [3.721, 10.067, 19.428], [2.696, 4.825, 20.158], [2.374, 1.406, 19.985], [3.683, 10.073, 21.845], [4.932, 6.571, 23.429], [6.404, 6.571, 22.039], [3.684, 6.575, 21.845], [4.758, 9.686, 17.665], [2.273, 1.773, 16.727], [0.826, 8.322, 23.853], [7.575, 9.972, 18.075], [3.614, 3.704, 18.108], [8.984, 2.874, 19.622], [6.851, 10.336, 15.328], [8.243, 4.752, 20.092], [0.826, 1.321, 23.853], [10.084, 0.991, 19.563], [6.076, 4.821, 23.851], [5.557, 6.295, 19.067], [2.389, 8.278, 20.156], [9.349, 4.872, 16.278], [1.684, 8.224, 14.476], [6.069, 2.033, 13.396], [8.067, 7.01, 17.941], [9.048, 6.674, 16.378], [7.618, 6.786, 15.09], [2.567, 6.206, 12.576], [5.194, 4.48, 12.034], [7.552, 8.508, 13.11], [0.279, 2.726, 14.833], [5.087, 10.471, 16.033], [3.962, 10.239, 14.559], [3.318, 2.331, 14.199], [9.922, 0.848, 16.74], [8.641, 2.43, 12.15], [7.799, 3.916, 16.395], [10.051, 8.543, 19.5], [4.399, 5.978, 12.864]]}, "structure_after_r2SCAN": {"cell_angstrom": [10.5, 10.5, 29.0], "elements": "O Si O Si O O O O O O Si O Si O O O O Si O Si O O O Si O O Si O O O O Si Si Si O O Si O Si O O O O O O O Si Si Si O Si O Si Si O Si O O O O Si O Si Si O O O O O O Si O O Hf O O Hf Hf Hf Hf O Hf O O Hf O Hf Hf Hf Hf O Hf O O O Hf O O Hf Hf O O O O O O O O O O O Hf Hf O O O O O Hf O Hf Hf O Hf Hf O O O Hf O O O O O O O Hf O O O O O O O O Ba Ba O Ga O O O Ba Ba Ga O O O O Ga O Ga", "tags": "011100111010010010100100011001100000111000110001110100000111101111111011211212222112122221111221122112222122121211212221211211122221121111121211111111111111111111", "positions_angstrom": [[3.092, 1.121, 7.513], [-0.006, 8.729, 11.486], [5.46, 5.67, 9.58], [5.907, 10.209, 10.23], [2.183, 6.984, 5.722], [3.866, 6.94, 7.762], [1.516, 2.44, 9.216], [10.045, 8.266, 9.938], [3.058, 0.509, 12.135], [9.058, 6.115, 8.431], [2.815, 9.967, 10.92], [5.565, 9.463, 7.354], [1.804, 0.98, 8.478], [0.423, 6.015, 10.488], [3.583, 2.873, 5.699], [0.832, 9.074, 6.36], [8.787, 1.129, 9.807], [8.568, 6.41, 6.92], [1.982, 10.385, 9.592], [7.041, 9.083, 7.916], [3.903, 4.361, 7.996], [1.018, 0.143, 13.945], [1.005, 6.893, 8.033], [4.42, 4.039, 6.482], [9.868, 6.897, 6.031], [5.624, 6.83, 11.933], [5.705, 6.051, 15.523], [9.535, 0.22, 5.352], [8.294, 2.97, 7.981], [0.383, 1.665, 11.42], [4.324, 9.692, 10.316], [8.001, 0.454, 5.885], [0.483, 0.132, 6.087], [3.167, 1.306, 5.908], [6.786, 10.088, 5.147], [8.024, 4.979, 6.298], [1.814, 5.551, 11.153], [7.621, 5.098, 11.449], [8.311, 3.67, 11.063], [7.524, 7.674, 7.162], [7.779, 2.079, 5.706], [0.487, 0.898, 7.534], [6.832, 9.012, 9.516], [9.764, 3.723, 10.338], [7.997, 10.326, 7.414], [5.934, 3.531, 6.688], [3.774, 6.914, 6.118], [7.553, 1.946, 9.125], [0.729, 2.962, 10.514], [1.674, 8.901, 11.498], [7.532, 3.424, 6.63], [6.438, 0.043, 11.69], [3.947, 5.738, 8.869], [5.308, 9.598, 5.758], [4.627, 8.132, 5.406], [0.841, 7.464, 6.509], [4.285, 0.281, 5.34], [6.218, 0.988, 9.155], [5.244, 7.256, 16.47], [10.079, 7.798, 12.697], [9.361, 1.101, 11.317], [4.343, 5.45, 5.654], [10.348, 6.827, 9.212], [5.999, 5.457, 11.114], [7.094, 3.102, 10.169], [4.289, 8.178, 19.788], [1.664, 3.953, 11.374], [2.896, 5.893, 10.02], [9.507, 10.071, 11.772], [1.712, 0.873, 5.275], [2.534, 0.552, 13.734], [7.585, 2.188, 15.135], [3.069, 2.709, 21.746], [5.69, 7.808, 18.297], [-0.401, 7.416, 16.469], [8.269, 7.956, 23.701], [0.519, 7.656, 18.319], [9.566, 2.705, 23.329], [1.655, 7.957, 22.228], [4.318, 2.705, 23.331], [5.79, 9.705, 21.939], [7.419, 0.671, 16.537], [1.355, 9.516, 18.059], [8.318, 6.204, 21.743], [8.096, 9.708, 19.664], [8.269, 0.958, 23.701], [9.566, 6.204, 23.329], [9.567, 9.704, 23.33], [6.903, 0.955, 22.225], [1.122, 4.413, 18.037], [2.06, 6.304, 17.975], [3.247, 2.401, 19.739], [4.821, 1.52, 16.231], [8.318, 9.704, 21.744], [3.02, 7.958, 23.704], [3.148, 2.691, 16.149], [7.422, 2.394, 17.793], [3.02, 4.462, 23.705], [1.654, 4.458, 22.229], [3.24, 6.325, 19.663], [4.327, 0.847, 19.525], [0.21, 4.455, 23.751], [3.02, 0.958, 23.704], [8.27, 4.457, 23.702], [0.541, 6.207, 21.94], [5.799, 4.495, 16.046], [8.32, 2.705, 21.743], [5.463, 7.954, 23.749], [1.522, 4.048, 16.115], [5.791, 2.705, 21.94], [-0.359, 5.72, 18.798], [4.317, 9.704, 23.33], [0.38, 0.815, 17.967], [7.018, 7.898, 20.1], [5.462, 0.955, 23.752], [4.435, 6.014, 14.505], [0.54, 2.705, 21.942], [0.541, 9.707, 21.941], [6.904, 4.455, 22.226], [7.163, 1.021, 20.166], [1.653, 0.956, 22.23], [8.375, 6.259, 19.591], [-0.163, 2.851, 18.503], [6.903, 7.956, 22.226], [3.14, 9.723, 19.325], [2.08, 4.468, 20.064], [1.788, 1.054, 19.871], [3.069, 9.706, 21.746], [4.317, 6.204, 23.329], [5.79, 6.205, 21.939], [3.069, 6.208, 21.745], [4.201, 9.366, 17.57], [1.815, 1.404, 16.696], [0.212, 7.956, 23.753], [7.039, 9.657, 17.962], [3.089, 3.411, 18.057], [8.424, 2.51, 19.547], [6.388, 10.05, 15.213], [7.657, 4.385, 19.989], [0.212, 0.954, 23.753], [9.509, 0.616, 19.438], [5.462, 4.454, 23.751], [4.967, 5.974, 18.908], [1.799, 7.913, 20.067], [8.93, 4.562, 16.215], [1.42, 7.998, 14.548], [5.672, 1.93, 13.322], [7.531, 6.66, 17.835], [8.582, 6.362, 16.302], [7.212, 6.5, 14.967], [2.399, 6.179, 12.517], [5.046, 4.392, 11.938], [7.404, 8.447, 13.153], [-0.174, 2.448, 14.756], [4.636, 10.168, 15.967], [3.5, 9.955, 14.51], [2.909, 2.091, 14.17], [9.421, 0.528, 16.599], [8.541, 2.359, 12.138], [7.375, 3.617, 16.333], [9.466, 8.17, 19.445], [4.202, 5.863, 12.781]]}, "run_times": ["melt and quench of 2 cells with the learned potential PET-MAD, 64 runs (162 atoms): 2,363 to 5,085 s each on 4 vCPUs (AMD EPYC, Intel Xeon).", "r²SCAN relaxation, 128 runs (162 atoms): 105 to 721 s each on 16 vCPUs (AMD EPYC, Intel Xeon).", "HSE06 single point, 4 runs (162 atoms): 420 to 1,134 s each on 16 vCPUs (AMD EPYC, Intel Xeon)."]}